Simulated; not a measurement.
{"fragment": "Ru(cyclo[CH2CHCHCHCHCH])(C6H6)", "formula": "RuC12H13", "abbreviations": {"C6H6": "benzene, C6H6"}, "face": "Ru(0001)", "about": "Part of a network of reactions for the thermal atomic layer deposition of Ru on itself. The slab was cut from the crystal at rev-vdW-DF2's lattice (a = 2.711, c = 4.276 Å), and is 6.4 Å thick, with its lowest 50% of atoms held. In rev-vdW-DF2's tests of this slab with Cl, CO and an adatom, a finer k-mesh than the energies' moved an energy of adsorption by up to 0.01 eV (0.5%), a wider cell (where the site was the same) by 0.01 eV (0.6%), and more held layers by 0.07 eV (3.3%), where the percentages are of those energies' mean size.", "method": "Plane-wave PAW DFT. rev-vdW-DF2 made the structures and vibrations, from starts that learned potentials proposed, and r²SCAN+rVV10, optB88-vdW and RPBE are single points on those structures. optB88-vdW is close kin to rev-vdW-DF2, so their agreement shows little, and RPBE has no dispersion, so it binds large fragments too weakly. A star marks what is adsorbed. Each fragment is alone in its cell on a clean face, where a film that grows is crowded and rough. Energies are electronic, with no zero-point energy unless they say so. The slab is Ru100, with its lowest 50 atoms held, in a cell of 1.59 nm² by 25 Å, with a dipole correction. Its k-mesh is 2×2 shifted for structures and 3×3 shifted for energies, which are extrapolated from a Gaussian smearing of 0.2 eV. Each energy had a search for lower electronic states. rev-vdW-DF2's also tested for a magnet, and the other methods have spin only where it found one. Free molecules and solids were relaxed in rev-vdW-DF2 too, in cells and meshes of their own, and each method has one cutoff for them and the slab. Atoms count as bonded within 1.22 times the sum of their covalent radii plus 0.1 Å, and hollows of different stacking aren't told apart. Wavenumbers are with the slab held still, so by the reduced mass the stretch of a bond to one of its atoms is too low, by up to about half where that atom is much the lighter.", "search": "The learned potential PET-MAD relaxed 112 starts, which were made by docking it at random sites. It then tried 96 changes to the lowest. Another learned potential relaxed 144 more starts. DFT relaxed 5 of the proposed structures. Its state came from none of those searches' starts, but from a second search or a saddle's descent.", "known_errors": ["Against 9 binding energies of H, O and small molecules on Ru, Rh and Ir, derived from measurements, the mean absolute error was 0.33 eV (29% of the mean size) in rev-vdW-DF2, 0.49 (43%) in r²SCAN+rVV10, 0.33 (29%) in optB88-vdW and 0.29 (25%) in RPBE. In rev-vdW-DF2, all of them were too strong. RPBE's error is mostly that of NH₃ and two alkanes, which it binds too weakly or not at all. In rev-vdW-DF2, 7 differences between them of over 0.2 eV (0.61 on average) were 25% off, and 100% had the right sign. So rev-vdW-DF2 missed our pass mark (0.2 eV and 25%, with differences under 50% off and 85% right in sign). Trends between faces are barely tested. No measured case had a halogen, a precursor or a large ligand, or was on Mo or a compound.", "In all 26 whole reactions that were checked against tabulated enthalpies (of metal halides, carbonyls and RuO₄), all four methods put the way from the gaseous precursor to the film too far uphill, by a mean 1.6 to 1.9 eV a molecule (47% to 57% of the mean size). Their spread doesn't show this error, and how it's shared among the steps is unknown.", "A random 75 early fragments were searched again, about three times as hard and from another seed. In rev-vdW-DF2 that found a state over 0.1 eV lower (3% of a mean formation energy) in 6 of them, by at most 0.8 eV. The larger ones among them had had about 50 to 65 starts on PET-MAD, where later ones have 112."], "first_starts_that_became_something_else_on_PET-MAD": {"Ru(cyclo[CCHCH2CHCHCH])(C6H6)* + H*": 3, "Ru(cyclo[CH2CHCHCHCHCH])(cyclo[CCHCHCHCHCH])* + H*": 2, "RuH(cyclo[CH2CHCHCHCHCH])(cyclo[CCHCHCHCHCH])*": 2, "RuH(cyclo[CCH2CHCHCHCH])(C6H6)*": 1}, "formation_energy_eV": {"reaction": "Ru(solid) + 12 CH4(g) → Ru(cyclo[CH2CHCHCHCHCH])(C6H6)* + 17.5 H2(g)", "rev-vdW-DF2": 10.08, "r²SCAN+rVV10": 11.15, "optB88-vdW": 10.32, "RPBE": 15.01, "range": "4.93 eV, 42% of their mean size (1.07 eV without RPBE)", "signs": "agree"}, "in_rev-vdW-DF2": {"bonded": "Ru to 4 Ru; C to 1 Ru (×9); C to 2 Ru", "bonds_to_the_slab_Å": {"Ru1–Ru(s)": [2.34, 2.37, 2.64, 3.14], "C2–Ru(s)": [2.13], "C4–Ru(s)": [2.5, 2.53], "C6–Ru(s)": [2.19], "C13–Ru(s)": [2.29], "C15–Ru(s)": [2.29], "C17–Ru(s)": [2.23], "C19–Ru(s)": [2.25], "C21–Ru(s)": [2.23], "C23–Ru(s)": [2.23], "C25–Ru(s)": [2.21]}, "own_bonds_Å": {"C2–C4": 1.45, "C4–C6": 1.44, "C6–C8": 1.52, "Ru1–C11": 2.07, "C8–C11": 1.53, "C2–C13": 1.48, "C11–C13": 1.48, "C15–C17": 1.43, "Ru1–C19": 2.52, "C17–C19": 1.47, "C19–C21": 1.45, "C21–C23": 1.46, "C15–C25": 1.46, "C23–C25": 1.43}, "bader_charge_e": -0.85, "bader_charges_e": {"Ru1": 0.2, "C2": -0.12, "C4": -0.15, "C6": -0.12, "C8": 0.03, "C11": -0.16, "C13": -0.14, "C15": -0.11, "C17": -0.09, "C19": -0.16, "C21": -0.11, "C23": -0.11, "C25": -0.11}, "work_function_eV": {"clean": 5.29, "with_it": 4.07}, "d_band_centre_of_the_bonded_atoms_when_clean_eV": -1.46, "largest_move_of_a_slab_atom_Å": 0.19, "wavenumbers_cm-1": "73 96 100 116 124 140 145 171 194 221 265 288 324 325 332 403 418 434 450 531 534 538 543 581 586 736 743 760 775 782 797 798 830 834 850 861 884 886 891 910 918 937 942 996 999 1030 1074 1084 1095 1114 1123 1138 1190 1251 1268 1275 1303 1307 1341 1342 1363 1364 1394 1397 1413 2654 2806 2810 2830 2837 2942 2988 3031 3038 3043 3049 3057 3063", "poses_and_their_eV_above_it_on_the_structures_mesh": [["Ru to 4 Ru; C to 1 Ru (×9); C to 2 Ru", 0.0], ["Ru to 4 Ru; C to 1 Ru (×6); C to 2 Ru (×2); H to 1 Ru", 0.37], ["Ru to 4 Ru; C to 1 Ru (×5); C to 2 Ru (×2); H to 1 Ru", 0.37], ["Ru to 4 Ru; C to 1 Ru (×6)", 0.54]], "structure_Å": "Ru1 0.00 0.00 1.77; C2 -1.28 4.09 2.11; H3 -1.15 5.08 2.56; C4 -2.61 3.54 2.01; H5 -3.46 4.23 2.17; C6 -2.82 2.13 2.24; H7 -3.85 1.87 2.52; C8 -1.78 1.47 3.13; H9 -1.96 0.37 3.15; H10 -1.94 1.80 4.18; C11 -0.34 1.80 2.73; H12 0.40 1.59 3.53; C13 -0.14 3.15 2.14; H14 0.81 3.62 2.41; C15 -2.77 -3.69 2.18; H16 -3.80 -3.74 2.54; C17 -2.09 -2.44 2.24; H18 -2.64 -1.60 2.67; C19 -0.62 -2.39 2.28; H20 -0.16 -1.67 3.02; C21 0.13 -3.63 2.18; H22 1.14 -3.63 2.59; C23 -0.58 -4.90 2.16; H24 -0.04 -5.78 2.53; C25 -2.01 -4.94 2.16; H26 -2.51 -5.84 2.53; Ru(s) 1.56 -0.43 0.03; Ru(s) 0.05 2.07 0.13; Ru(s) 0.07 -2.69 0.16; Ru(s) -1.46 -0.41 -0.01; Ru(s) -1.32 4.35 -0.01; Ru(s) -2.73 1.97 0.06; Ru(s) -2.72 -2.71 0.11; Ru(s) -1.32 -5.14 0.07"}, "notes_on_the_results": {"doubts": ["It has a ring that lies on the slab, and holds its Ru by only one carbon, so it's well on the way to splitting."]}, "run_times": ["a search for a fragment's poses with the learned potential PET-MAD (126 atoms): 965 s on 16 vCPUs (AMD EPYC).", "relaxations with a learned potential, and not DFT (126 atoms): 30 s on one shared H100.", "rev-vdW-DF2 relaxation of a slab, 6 runs (100 to 126 atoms): 82 to 1,696 s each on 16 vCPUs (AMD EPYC, Intel Xeon).", "rev-vdW-DF2 single point on a slab, with a search for lower electronic states, 3 runs (100 to 126 atoms): 47 to 848 s each on 16 vCPUs (AMD EPYC).", "r²SCAN+rVV10 single point on a slab, with a search for lower electronic states, 2 runs (100 to 126 atoms): 266 to 339 s each on 16 vCPUs (AMD EPYC).", "optB88-vdW single point on a slab, with a search for lower electronic states, 2 runs (100 to 126 atoms): 78 to 133 s each on 16 vCPUs (AMD EPYC).", "RPBE single point on a slab, with a search for lower electronic states, 2 runs (100 to 126 atoms): 54 to 96 s each on 16 vCPUs (AMD EPYC).", "rev-vdW-DF2 force constants of an adsorbate by finite differences in the DFT code, 5 runs (126 atoms): 1,048 to 3,750 s each on 16 vCPUs (AMD EPYC, Intel Xeon)."]}